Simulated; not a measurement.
{"material": "amorphous SiO₂/largely crystalline HfO₂ with an oxide layer of 75% Pm and 25% Sn", "family": "dipole layers between amorphous silica and largely crystalline hafnia", "design": {"dopant": "Sn", "codopant": "Pm", "share": 75}, "added_cations_1e14_per_cm2": {"Pm": 5.44, "Sn": 1.81}, "method": "Learned potentials made this structure. NEP89 quenched the two films, and PET-MAD relaxed them, and then, with every mass set to 25 u, melted the middle of the stack at 5000 K, held it at 3200 K for 4.5 ps, cooled it to 1400 K in 9 ps and then to 100 K, and relaxed it. r²SCAN in our DFT code at 500 eV (PAW, Γ point, dipole correction) then relaxed it for up to 12 steps, towards 0.12 eV/Å. Atoms tagged 0 stayed where the potentials put them, and those tagged 2 moved as one body. The undoped stacks' and crystalline oxides' values were calculated beforehand in our DFT code, with the same PAW files. A threshold shift is the vacuum step of a blank, which is the same stack with a layer of HfO₂, less this stack's. The learned potential is poor for open 4f shells, so it melted La in place of Pm, and only the DFT relaxation tells the two apart. There Pm is trivalent, with its 4f electrons held in the core, so their levels are left out of the gap.", "check_against_measurements": "This method missed its check: for six elements, differences between mean shifts were 0.32 V off, where 0.25 was allowed and predicting no change gives 0.44. That supports a large change's direction, and not its size. The other quantities are unchecked. No measured shift was compared for Pm. No measured shift was compared for Sn.", "limits": "There is no silicon channel, gate metal or fixed charge, and the layer was put at the interface by hand. The potentials have no explicit long-range electrostatics. PET-MAD's energies favour large dipoles more than r²SCAN's do, so it probably exaggerates differences between layers. The slab's free faces can set its gap. The melt's height is fixed by an assumed volume for each oxide, which the added thickness mostly repeats.", "note": "This is one small glass. Its step scatters from glass to glass by 0.6 to 1.2 V, depending on the layer, so only the mean of many is a prediction. A state's shares are as our DFT code divides it among the atoms, and another division would give other shares.", "caution": "Some of these results are doubtful; see the notes after them.", "zero_of_the_shifts": "The blank only adds HfO₂ to HfO₂, which should shift nothing, yet its vacuum step lies 0.26 ± 0.05 V from that of the stack with no layer, for an unknown cause. So the zero of these shifts is unsure by about that much, and those from the blank were mostly more negative than the measured ones.", "threshold_shift_of_all_cells_V": {"mean": -0.425, "standard_error": 0.08, "cells": 123, "mean_from_the_stack_with_no_layer": -0.168}, "r2SCAN": {"vacuum_step_hafnia_less_silica_eV": -2.115, "slab_gap_eV": 2.18, "highest_filled_state_shares": {"O": 0.95, "Si": 0.01, "Hf": 0.01, "Pm": 0.02, "Sn": 0.01}, "lowest_empty_state_shares": {"O": 0.54, "Si": 0.01, "Hf": 0.05, "Pm": 0.02, "Sn": 0.37}, "threshold_shift_V": 0.556, "largest_force_left_eV_per_angstrom": 0.349, "dopants": {"Pm": {"effective_coordination_number": 6.09, "oxygen_bond_angstrom": 2.414, "share_of_its_oxygens_on_Si": 0.4, "share_of_its_oxygens_on_Hf": 0.47}, "Sn": {"effective_coordination_number": 4.36, "oxygen_bond_angstrom": 1.983, "share_of_its_oxygens_on_Si": 0.33, "share_of_its_oxygens_on_Hf": 0.22}}, "Si_O_Si_bridges": 43, "oxygens_on_one_Si": 10, "O_O_bonds": 0}, "structure_from_the_learned_potentials": {"cell_angstrom": [10.5, 10.5, 29.0], "elements": "O O Si O O O O Si Si O O Si O O O Si O O Si Si Si O O Si O O O Si O O Si Si O O O O O Si Si O O O Si Si O O Si O O Si O O O O O O O O O Si O Si Si O O O O Si Si O O Si O Hf O Hf O Hf Hf O O Hf Hf O O O O Hf O O O O O O O Hf O Hf O Hf O Hf O O Hf O O Hf O O O Hf O Hf O O O O O Hf O O O Hf O O O O Hf Hf O Hf Hf Hf O O O Hf O O O O O Hf Pm O Pm O O Pm Pm Pm Pm O O O O O O O O Sn Sn O O", "tags": "011101000101001110010010000011001100010010101110111010100001101011110111112211121121222211222112111112122111222222221111121112121221121222211222111111111111111111111", "positions_angstrom": [[2.293, 9.936, 6.985], [7.977, 0.609, 9.609], [5.3, 9.216, 11.167], [2.607, 5.139, 10.922], [10.026, 10.475, 7.19], [9.669, 6.551, 11.958], [7.614, 9.796, 5.881], [3.198, 8.731, 6.39], [0.568, 2.601, 8.458], [5.479, 0.158, 10.39], [9.346, 1.275, 5.093], [2.486, 9.262, 12.586], [1.461, 1.271, 8.466], [9.196, 4.045, 5.224], [5.17, 6.468, 13.114], [6.452, 6.649, 9.554], [8.201, 7.802, 13.863], [6.15, 9.936, 8.037], [1.002, 10.329, 7.884], [5.985, 5.419, 12.257], [3.392, 6.002, 7.267], [3.493, 7.612, 7.543], [8.09, 4.496, 18.247], [0.441, 7.893, 5.59], [5.853, 1.203, 6.075], [0.282, 7.858, 7.232], [1.754, 5.787, 7.333], [6.083, 5.442, 6.532], [5.873, 5.579, 10.614], [1.141, 8.856, 11.761], [0.398, 6.431, 8.042], [9.341, 2.633, 6.014], [7.535, 5.414, 12.798], [3.928, 3.038, 10.33], [2.081, 8.043, 5.318], [0.166, 2.857, 6.916], [4.703, 9.292, 5.909], [3.012, 4.202, 9.62], [6.062, 10.117, 6.42], [10.09, 9.16, 5.009], [5.622, 3.811, 12.34], [6.029, 2.026, 8.536], [1.938, 4.603, 12.387], [9.2, 10.286, 5.785], [1.003, 9.406, 9.201], [1.585, 3.71, 9.03], [0.251, 9.511, 10.618], [9.614, 5.577, 7.446], [10.341, 0.541, 10.954], [4.314, 2.951, 11.914], [9.751, 2.532, 9.389], [6.267, 6.156, 7.975], [3.076, 3.441, 12.848], [4.55, 5.86, 6.065], [2.21, 0.292, 13.116], [10.116, 6.56, 5.078], [7.469, 5.895, 5.759], [5.995, 3.833, 6.536], [8.076, 2.392, 6.993], [6.42, 0.568, 9.174], [3.724, 9.048, 11.536], [9.087, 5.544, 5.87], [9.075, 1.484, 10.433], [3.85, 4.76, 8.236], [9.38, 8.674, 10.485], [1.868, 5.563, 13.674], [8.063, 6.618, 9.75], [9.418, 7.065, 10.468], [6.465, 2.39, 7.018], [8.504, 2.022, 11.802], [0.22, 6.552, 9.611], [8.73, 6.402, 13.261], [8.489, 7.448, 19.12], [8.153, 0.768, 19.738], [4.67, 0.422, 21.982], [8.162, 1.683, 23.56], [2.536, 7.771, 16.769], [1.358, 5.691, 19.836], [2.884, 3.003, 18.619], [6.408, 2.834, 23.989], [2.918, 4.339, 20.353], [6.629, 8.5, 18.429], [9.908, 4.269, 22.458], [8.452, 1.945, 18.003], [4.669, 5.671, 21.976], [9.915, 0.393, 23.935], [1.158, 0.427, 21.977], [4.664, 6.931, 23.558], [2.899, 1.727, 20.184], [6.853, 8.116, 16.524], [9.917, 8.084, 23.988], [8.165, 8.399, 22.174], [4.667, 8.398, 22.169], [6.477, 9.699, 20.297], [5.325, 2.404, 15.207], [4.663, 1.684, 23.561], [9.865, 1.893, 20.121], [4.714, 5.42, 19.795], [8.203, 9.872, 18.194], [8.521, 9.08, 15.334], [10.068, 8.208, 16.528], [1.159, 1.684, 23.559], [1.221, 9.89, 18.24], [1.159, 3.151, 22.168], [1.161, 6.934, 23.554], [4.0, 10.26, 15.25], [7.04, 10.283, 14.982], [9.856, 3.301, 18.365], [6.418, 0.393, 23.932], [4.662, 3.145, 22.166], [2.911, 5.642, 23.92], [9.915, 9.521, 22.461], [8.158, 5.677, 21.977], [2.91, 4.264, 22.455], [8.159, 3.15, 22.17], [1.153, 5.674, 21.974], [10.155, 4.106, 16.52], [4.672, 9.288, 18.438], [0.841, 7.439, 19.142], [9.926, 8.699, 18.467], [2.846, 9.713, 20.33], [2.912, 8.081, 23.986], [1.547, 4.678, 18.17], [4.636, 0.457, 19.759], [9.954, 4.756, 20.129], [6.412, 5.642, 23.934], [3.214, 6.802, 19.682], [6.412, 8.083, 23.991], [2.766, 8.436, 18.602], [6.418, 9.517, 22.463], [8.17, 0.426, 21.979], [1.084, 0.723, 19.869], [7.96, 5.641, 19.776], [6.41, 4.268, 22.46], [4.186, 1.557, 18.034], [9.91, 2.835, 23.988], [2.912, 0.392, 23.928], [8.164, 6.931, 23.562], [2.911, 2.833, 23.986], [1.893, 1.886, 15.223], [9.935, 9.82, 20.276], [1.164, 8.401, 22.164], [9.908, 5.643, 23.93], [2.915, 9.517, 22.461], [6.904, 1.388, 13.431], [6.32, 1.626, 19.592], [0.162, 1.893, 13.415], [6.105, 9.372, 12.54], [1.103, 2.097, 18.296], [6.198, 2.678, 17.365], [1.637, 9.838, 15.59], [1.157, 5.949, 15.717], [5.218, 8.401, 14.507], [4.609, 1.506, 12.58], [6.115, 6.711, 19.229], [8.681, 2.568, 14.49], [5.82, 8.072, 10.067], [0.612, 3.738, 12.178], [9.566, 5.674, 14.448], [2.615, 8.368, 13.921], [9.983, 10.26, 14.658], [8.418, 4.277, 15.467], [3.665, 1.544, 14.451], [4.506, 4.266, 18.194], [6.403, 4.452, 20.421]]}, "structure_after_r2SCAN": {"cell_angstrom": [10.5, 10.5, 29.0], "elements": "O O Si O O O O Si Si O O Si O O O Si O O Si Si Si O O Si O O O Si O O Si Si O O O O O Si Si O O O Si Si O O Si O O Si O O O O O O O O O Si O Si Si O O O O Si Si O O Si O Hf O Hf O Hf Hf O O Hf Hf O O O O Hf O O O O O O O Hf O Hf O Hf O Hf O O Hf O O Hf O O O Hf O Hf O O O O O Hf O O O Hf O O O O Hf Hf O Hf Hf Hf O O O Hf O O O O O Hf Pm O Pm O O Pm Pm Pm Pm O O O O O O O O Sn Sn O O", "tags": "011101000101001110010010000011001100010010101110111010100001101011110111112211121121222211222112111112122111222222221111121112121221121222211222111111111111111111111", "positions_angstrom": [[2.293, 9.936, 6.985], [8.106, 0.619, 9.463], [5.326, 9.11, 11.045], [2.587, 5.012, 10.879], [10.026, 10.475, 7.19], [9.693, 6.269, 11.915], [7.614, 9.796, 5.881], [3.198, 8.731, 6.39], [0.568, 2.601, 8.458], [5.823, 0.078, 10.48], [9.346, 1.275, 5.093], [2.554, 9.079, 12.199], [1.461, 1.271, 8.466], [9.196, 4.045, 5.224], [5.097, 6.044, 13.138], [6.503, 6.535, 9.548], [8.309, 7.764, 13.562], [6.15, 9.936, 8.037], [1.002, 10.329, 7.884], [5.999, 5.142, 12.211], [3.392, 6.002, 7.267], [3.493, 7.612, 7.543], [8.234, 3.867, 17.185], [0.441, 7.893, 5.59], [5.853, 1.203, 6.075], [0.282, 7.858, 7.232], [1.754, 5.787, 7.333], [6.083, 5.442, 6.532], [5.899, 5.476, 10.607], [1.125, 8.626, 11.595], [0.398, 6.431, 8.042], [9.341, 2.633, 6.014], [7.526, 5.214, 12.846], [3.906, 2.937, 10.186], [2.081, 8.043, 5.318], [0.166, 2.857, 6.916], [4.703, 9.292, 5.909], [3.008, 4.147, 9.548], [6.062, 10.117, 6.42], [10.09, 9.16, 5.009], [5.726, 3.514, 12.146], [6.029, 2.026, 8.536], [1.948, 4.369, 12.284], [9.2, 10.286, 5.785], [0.938, 9.37, 9.163], [1.574, 3.727, 8.963], [0.183, 9.382, 10.561], [9.614, 5.577, 7.446], [10.332, 0.416, 10.978], [4.331, 2.778, 11.741], [9.811, 2.542, 9.48], [6.267, 6.156, 7.975], [3.176, 3.314, 12.752], [4.55, 5.86, 6.065], [2.174, 0.059, 12.836], [10.116, 6.56, 5.078], [7.469, 5.895, 5.759], [5.995, 3.833, 6.536], [8.076, 2.392, 6.993], [6.527, 0.57, 9.129], [3.712, 9.054, 11.066], [9.087, 5.544, 5.87], [9.118, 1.435, 10.429], [3.85, 4.76, 8.236], [9.312, 8.534, 10.529], [1.828, 5.446, 13.454], [8.103, 6.436, 9.752], [9.439, 6.916, 10.47], [6.465, 2.39, 7.018], [8.49, 1.826, 11.838], [0.267, 6.524, 9.614], [8.71, 6.267, 13.184], [8.934, 6.558, 18.405], [8.634, -0.041, 19.068], [5.125, -0.514, 21.258], [8.617, 0.748, 22.837], [3.083, 7.136, 16.013], [1.839, 4.8, 19.106], [3.409, 2.105, 17.895], [6.863, 1.899, 23.266], [3.368, 3.444, 19.628], [7.052, 7.632, 17.87], [10.363, 3.334, 21.735], [8.949, 1.205, 17.389], [5.124, 4.736, 21.252], [10.37, -0.543, 23.211], [1.614, -0.509, 21.254], [5.119, 5.995, 22.834], [3.38, 0.856, 19.497], [7.031, 7.528, 15.94], [10.372, 7.149, 23.264], [8.62, 7.464, 21.451], [5.122, 7.463, 21.446], [6.964, 8.83, 19.594], [5.318, 1.971, 14.735], [5.118, 0.748, 22.837], [10.383, 1.026, 19.454], [5.172, 4.492, 19.088], [8.659, 9.052, 17.46], [8.608, 8.911, 15.169], [10.484, 7.671, 15.852], [1.614, 0.749, 22.836], [1.664, 9.015, 17.595], [1.614, 2.215, 21.444], [1.616, 5.999, 22.831], [3.962, 9.919, 14.998], [7.187, 10.251, 15.04], [10.505, 2.37, 17.641], [6.874, -0.542, 23.209], [5.117, 2.21, 21.442], [3.366, 4.706, 23.196], [10.37, 8.586, 21.738], [8.613, 4.741, 21.254], [3.365, 3.329, 21.732], [8.614, 2.214, 21.446], [1.608, 4.739, 21.251], [10.554, 3.426, 15.846], [5.11, 8.405, 17.81], [1.277, 6.434, 18.136], [10.374, 7.841, 17.826], [3.275, 8.825, 19.627], [3.367, 7.146, 23.262], [1.984, 3.737, 17.48], [5.107, -0.398, 19.078], [10.332, 3.852, 19.24], [6.868, 4.706, 23.21], [3.636, 5.889, 18.896], [6.867, 7.148, 23.268], [3.232, 7.598, 17.908], [6.873, 8.581, 21.74], [8.625, -0.509, 21.255], [1.585, -0.166, 19.212], [8.373, 4.732, 19.001], [6.866, 3.333, 21.736], [4.671, 0.64, 17.384], [10.365, 1.9, 23.264], [3.367, -0.543, 23.204], [8.619, 5.996, 22.838], [3.366, 1.898, 23.262], [1.89, 1.498, 14.947], [10.382, 8.928, 19.577], [1.619, 7.466, 21.44], [10.364, 4.707, 23.206], [3.37, 8.582, 21.737], [6.729, 0.975, 13.072], [6.8, 0.747, 18.9], [0.188, 1.512, 13.314], [5.877, 9.141, 12.553], [1.597, 1.161, 17.609], [6.662, 1.578, 16.544], [1.729, 9.344, 15.132], [1.332, 5.561, 15.492], [5.034, 7.939, 14.4], [4.526, 1.261, 12.26], [6.555, 5.832, 18.592], [8.123, 2.273, 14.568], [5.922, 7.978, 10.03], [0.671, 3.406, 12.213], [9.459, 5.573, 14.491], [2.845, 8.131, 13.447], [10.074, 10.082, 14.515], [8.746, 3.933, 15.252], [3.616, 1.159, 14.107], [5.012, 3.329, 17.525], [6.893, 3.532, 19.673]]}, "notes_on_the_results": {"known_limit": "Where our DFT code holds a lanthanide's 4f shell in the core, it uses pslibrary's PAW files with an added f projector. That projector was set by agreement with VASP, so a repeat in VASP isn't wholly independent. "}, "run_times": ["melt and quench of 2 cells with the learned potential PET-MAD, 64 runs (165 atoms): 2,199 to 6,314 s each on 4 vCPUs (AMD EPYC, Intel Xeon).", "r²SCAN relaxation in our DFT code, 126 runs (165 atoms): 157 to 1,215 s each on 16 vCPUs (AMD EPYC, Intel Xeon).", "HSE06 single point in our DFT code, 4 runs (165 atoms): 413 to 1,012 s each on 16 vCPUs (AMD EPYC, Intel Xeon)."]}